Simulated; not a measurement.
{"formula": "MgSiO3", "space_group": "Pbca", "property": "point defect", "of": {"defect": "Si on Mg's site", "site": ["Mg", "8c", 0.1359, 0.1241, 0.1543]}, "method": {"name": "HSE06 supercell at one k-point, with the atoms held where r²SCAN left them after a search in PBEsol, and corrected for its size", "program": "VASP 6.6.1, with our DFT code for the band gap and the permittivities, and pydefect 0.10.1 for the correction", "known_error": "This sort of defect wasn't checked systematically, but donors' levels deeper than 0.1 eV were 0.3 eV from measured ones on average, and anion vacancies' 0.5 eV."}, "notes": ["Only the nearest neighbours are listed, so longer bonds may be left out.", "The remaining notes are on the crystal's structure and ground state.", "The gap in r²SCAN is typically 20 to 30% too narrow, by our tests."], "caution": "Some of these results are doubtful; see the notes after them.", "structure": {"cell": {"a": 5.174, "b": 18.238, "c": 8.811}, "sites": [["Mg", "8c", 0.1359, 0.1241, 0.1543], ["Mg", "8c", 0.143, 0.1232, 0.5128], ["Si", "8c", 0.0497, 0.7284, 0.6582], ["Si", "8c", 0.2004, 0.0265, 0.8373], ["O", "8c", 0.0327, 0.6833, 0.1596], ["O", "8c", 0.0412, 0.6889, 0.4973], ["O", "8c", 0.1062, 0.5525, 0.6939], ["O", "8c", 0.1674, 0.1969, 0.7213], ["O", "8c", 0.1882, 0.5674, 0.9827], ["O", "8c", 0.1987, 0.5623, 0.3402]], "relaxed_in": "r²SCAN", "starting_structure": "a measured one from the Crystallography Open Database"}, "values": {"host_band_gap_eV": 6.76, "stable_charges": [2, 0], "further_charges_may_be_stable": true, "transition_levels": [{"charges": "+2/0", "above_valence_band_eV": 4.85, "below_conduction_band_eV": 1.91}]}, "ground_state": {"method": "r²SCAN", "program": "our DFT code", "energy_above_hull_meV_per_atom": 0, "magnetic_order": "none"}, "notes_on_the_results": {"notes": ["Charges from +2 to 0 were calculated, in a supercell of 160 atoms whose images lie 10.2 Å apart. There, at one mean-value k-point, away from Γ, VASP relaxed ten defect structures with PBEsol, and then, with r²SCAN, the best at each charge that the defect held. A relaxation stops, often at its first step in the second functional, once it is predicted to gain under 4 meV more in the first or 8 meV in the second, and that gain is counted. One that runs out of steps may have up to 50 meV left. The size correction (after Kumagai and Oba) uses a static permittivity of 6.5 to 7.3 by axis. Of two sites it is on the one that is lowest at a charge of +2, by 0.97 eV in PBEsol. Its other charges were started only there, and on another site its levels may differ.", "VASP then ran HSE06 on three of the defect's structures and on the perfect cell, with the atoms held. Those are the states that were stable in r²SCAN or might become so, and the hybrid hasn't tested any other charge. The valence-band top is the perfect cell's highest level, moved by r²SCAN's step from its k-point to the true top, and the gap of 6.8 eV is HSE06's by our DFT code.", "As the Fermi level rises through the gap, the defect's charge goes from +2 to 0. (+2/0) lies 4.85 eV above the valence-band top and 1.91 eV below the conduction-band bottom. It takes more than one electron at once (negative U), and there the charge +1 lies 0.24 eV higher. No negative state was found to be stable in the gap.", "Counting from the valence-band top, the study from r²SCAN's energies, in the same gap, has (+2/0) at 4.89 eV.", "At a charge of +2, it has 6 O at 1.79 to 1.92 Å, where Mg had 6 O at 2.01 to 2.16 Å. At a charge of 0, it has 3 O at 1.80 to 1.87 Å, where Mg had 6 O at 2.01 to 2.16 Å (of which 3 O are now 2.55 to 2.82 Å away), and lies 0.4 Å off the site.", "No run was made at a negative charge, since the search stops where PBEsol shows no level of the defect's own for more electrons, so such a state isn't ruled out.", "HSE06 often makes so wide a gap too narrow, by a few tenths of an eV or, in the widest, by over 2 eV, so levels may lie further from one edge or both than is given, and one just inside the true gap may be missed.", "Another form of this crystal is 1 meV per atom lower, so this one may be unstable to a distortion that this supercell can't hold."]}, "run_times": {"this_property": ["Our DFT code, r²SCAN single point (80 atoms, 12 k-points): 13 s on 16 vCPUs (AMD EPYC).", "Our DFT code, HSE06 single point (80 atoms, 8 k-points): 2.8 min on 32 vCPUs (AMD EPYC).", "Our DFT code, r²SCAN single point with band energies (80 atoms, 24 k-points, bands at 4 k-points): 19 s on 16 vCPUs (AMD EPYC).", "Our DFT code, r²SCAN DFPT Γ-point phonons, permittivity and Born charges with their ground state (80 atoms, 12 k-points, further k-points of its own for the field's response): 6.1 min on 16 vCPUs (AMD EPYC).", "pydefect, finite-size charge corrections, 9 runs: 2 to 4 s each on 4 vCPUs, summing to 25 s.", "Its runs, timed or not, include those on the perfect crystal, and the semilocal search for the defect's structures."]}}